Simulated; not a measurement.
{"formula": "PdPt4", "space_group": "Immm", "property": "relaxed structure and formation energy", "method": {"name": "r²SCAN", "program": "dft", "known_error": "On alloys and other crystals with few anions or none in our tests, it missed measured formation enthalpies by 0.05 eV per atom and volumes by 1.5% on average. Its competing phases and elements may have used one too. Put on one zero, their energies agreed within 0.13 meV per atom in nine of ten, but about one magnetic run in fifty ended in another state."}, "notes": ["A learned potential took the relaxation's first steps, and DFT finished it. No distortion of lower symmetry was looked for, except any that an order of spins or orbitals brings, so the crystal may be unstable against one.", "The hull is built from a list of measured and predicted phases of these elements, in the same method. Most of those were relaxed by a learned potential and then loosely by DFT, which in a few left the potential's cell as it was.", "In our tests the cohesive energies of 22 transition metals missed by 0.4 eV per atom on average, and a compound carries its elements' errors in proportion.", "The states at the Fermi level are averaged over about 0.1 eV.", "A label such as Pt1 counts that element's sites, in the structure's order.", "The formation energy is relative to fcc Pd (ferromagnetic in r²SCAN, unlike the real metal; the moments lower it by about 10 meV per atom) and fcc Pt.", "Our list of phases has no other structure of this formula, so none was compared.", "The calculation leaves out spin–orbit coupling, which is strong on Pt, and can change or remove the moments, and with them the order and any gap."], "caution": "Some of these results are doubtful; see the notes after them.", "values": {"formation_energy_eV_per_atom": -0.018, "energy_above_hull_meV_per_atom": 6, "cohesive_energy_eV_per_atom": 5.38, "band_gap_eV": 0.0, "states_at_fermi_level_per_eV_per_atom": 1.6, "unenhanced_sommerfeld_coefficient_mJ_per_K2_per_mol_of_atoms": 3.77, "density_g_per_cm3": 19.35, "volume_Å3_per_atom": 15.22, "magnetic_order": "ferromagnetic", "kind_of_order_is_decided_in_this_method": false, "net_moment_μB_per_formula_unit": 1.34, "dimensions_of_bonding": 3, "is_polar": false, "nearest_neighbours_Å": {"Pt–Pt": 2.76, "Pd–Pd": 2.78}, "neighbours": {"Pd": "2 Pd at 2.78 Å and 10 Pt at 2.78 Å [cuboctahedron]", "Pt1": "11 Pt (6 at 2.78 and 5 at 2.79 Å) and 1 Pd at 2.78 Å [cuboctahedron]", "Pt2": "8 Pt (1 at 2.76, 2 at 2.78 and 5 at 2.79 Å) and 4 Pd at 2.78 Å [cuboctahedron]"}, "lowest_mixture_of_other_formulas": [{"formula": "PdPt3", "space_group": "Cmmm", "share_of_atoms": 0.8, "formation_energy_eV_per_atom": -0.03, "structure_is_from": "Alexandria"}, {"formula": "Pt", "share_of_atoms": 0.2}], "energy_above_that_mixture_meV_per_atom": 6}, "structure": {"cell": {"a": 2.776, "b": 3.945, "c": 13.893}, "sites": [["Pd", "2a", 0, 0, 0], ["Pt", "4i", 0, 0, 0.2002], ["Pt", "4i", 0, 0, 0.4007]], "relaxed_in": "r²SCAN", "before_relaxation": {"source": "a calculated one from the Alexandria database", "space_group": "Immm", "cell": {"a": 2.791, "b": 3.994, "c": 13.971}, "sites": [["Pd", "2a", 0, 0, 0], ["Pt", "4i", 0, 0, 0.2002], ["Pt", "4i", 0, 0, 0.4005]]}}, "notes_on_the_results": {"notes": ["The relaxed crystal is itself among the listed phases, one from Alexandria.", "The magnetic order is undecided, since the lowest states are too close to rank with confidence. DFT often gives a metal weak moments that the real one lacks, so this one's may not be real.", "Its bands and formation energy have no values with spin–orbit coupling, since the further runs for that didn't find the crystal's magnetic state again. Those runs have no gap, with the coupling or without it."]}, "run_times": {"relaxation_and_ground_state": ["The learned potential PET-MAD, first guess at the structure, which DFT may not use (5 atoms): 14 s on 4 vCPUs (AMD EPYC).", "r²SCAN single point, 20 runs: from 6 s (5 atoms, 120 k-points, spin-polarised) to 22 s (5 atoms, 1,200 k-points, spin-polarised) on 4 vCPUs (AMD EPYC), summing to 4.6 min.", "r²SCAN single point, 12 runs (10 atoms, spin-polarised, light settings): from 7 s (200 k-points) to 10 s (240 k-points) on 16 vCPUs (AMD EPYC), summing to 98 s.", "r²SCAN relaxation, 2 runs (5 atoms, 5 steps): 8 s (480 k-points, spin-polarised) and 8 s (1,200 k-points) on 16 vCPUs (AMD EPYC).", "r²SCAN single point with band energies (5 atoms, 1,200 k-points, bands at 420 k-points, spin-polarised): 17 s on 16 vCPUs (AMD EPYC).", "r²SCAN single point with density of states, 2 runs (5 atoms, 384 k-points, 3,072-point k-mesh for the density of states, spin-polarised): 11 to 14 s each on 16 vCPUs (AMD EPYC).", "r²SCAN+SOC single point with density of states (5 atoms, 384 k-points, 3,072-point k-mesh for the density of states): 73 s on 16 vCPUs (AMD EPYC).", "Together these used 81 vCPU-minutes."]}}